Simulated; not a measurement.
{"formula": "Pa2MgSb2N2", "space_group": "C2/m", "property": "Mössbauer parameters", "of": {"nucleus": "121Sb"}, "method": {"name": "r²SCAN", "program": "dft", "known_error": "In our tests its isomer shifts missed 16 measured ones by 0.5 mm/s on average, and its quadrupole couplings missed 83 measured ones of various elements, three of them Sb's, by 10% in the median."}, "notes": ["The parameters are for atoms at rest. Velocities are for the γ ray of 37.13 keV. The coupling is eQVzz, for the ground level's tabulated quadrupole moment Q of −543 mb (Stone, IAEA, INDC(NDS)-0833, 2021).", "The isomer shift is against InSb, from the density at the nucleus by a straight line that is fitted to the measured shifts of 16 sites. In our tests that line put InSb itself at +0.47 mm/s, and not at zero. How well it ranks similar crystals hasn't been tested.", "Spin–orbit coupling is left out, which can move the gradients at and beside Pa and Sb. In our tests it moved some heavy elements' by next to nothing, and Bi's in Bi₂Se₃ by over half.", "The remaining notes are on the crystal's structure and ground state.", "Few compounds of Pa have been made, so a missing competing phase is likelier than usual.", "The ground state's two gaps alone don't show whether spin–orbit coupling has inverted the bands."], "caution": "The crystal's structure or ground state is in some doubt; see the notes after the results.", "values": {"sites": {"Sb": {"isomer_shift_mm_per_s": 0.78, "quadrupole_coupling_mm_per_s": 0.54, "Vzz_1e21_V_per_m2": -1.22, "asymmetry": 0.74, "Vzz_axis": "at 51° to its shortest bond (to Mg)"}}}, "structure": {"cell": {"a": 11.583, "b": 3.939, "c": 7.416, "beta": 122.72}, "sites": [["Pa", "4i", 0.1946, 0, 0.7683], ["Mg", "2a", 0, 0, 0], ["Sb", "4i", 0.4305, 0, 0.6561], ["N", "4i", 0.2074, 0, 0.08]], "relaxed_in": "r²SCAN", "starting_structure": "a calculated one from the Alexandria database"}, "ground_state": {"method": "r²SCAN", "program": "dft", "energy_above_hull_meV_per_atom": 39, "magnetic_order": "none"}, "notes_on_the_results": {"notes": ["By Löwdin's projections, Sb's valence shell holds 1.55 s and 3.79 p electrons, of which the p orbital along the axis of Vzz holds 1.29 electrons, and the two across it 1.25 each on average. These counts move charge from anions to cations, so they compare only between sites with like neighbours, and to about 0.03 electron. In our tests an imbalance of under 0.2 electron followed the gradient poorly. In a few test crystals an s electron was worth about −19 mm/s of shift, and a p electron +1.", "The remaining notes are on the crystal's structure and ground state.", "In r²SCAN, a gap as narrow as this crystal's is often half the real one, or less."]}, "run_times": {"this_property": ["r²SCAN single point with electric field gradients (7 atoms, 288 k-points): 50 s on 4 vCPUs (Intel Xeon).", "r²SCAN single point (7 atoms, 288 k-points): 54 s on 4 vCPUs (Intel Xeon).", "Together these used 6.9 vCPU-minutes."]}}